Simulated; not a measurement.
{"formula": "CaPdGa3", "space_group": "I4mm", "property": "orbital make-up of the electronic states", "method": {"name": "r²SCAN, with Löwdin's projections of the states", "program": "our DFT code", "known_error": "In our tests on 61 crystals, our DFT code and VASP agreed within 0.05 eV on a centre and 1 point on a share nine times in ten, but another choice of orbitals often changes a share by 10 to 60% of itself, and typically moves a centre by 0.1 eV, or by 0.3 for an early metal's d and 0.7 for a metal's p."}, "notes": ["Our DFT code projects the states on free atoms' orbitals, made orthogonal by Löwdin's method, and our own script averages over energy, so counts and shares are approximate.", "A shell's centre is the mean energy of the middle 80% of its filled states, over all its element's atoms, and its marks are the means around their 10% and 90% points. Its count includes its share of the bonds, so a formally empty shell has one too.", "Energies are from the Fermi level, and states are counted down to −12 eV, or −17 for Ga 4s and Ga 4p. A shell may have gaps between its marks, so its centre is a mean and needn't be a level. Weight in a distant band can pull a mark far out, and the centre too.", "Densities of states are of both spins, and are converged to about 5%, except beside narrow peaks and in dips. Those at the Fermi level are averaged over about 0.1 eV, so beside a steep edge they take in its tail.", "The rest of the states lies in shells that aren't named, such as most elements' outer s, or in no orbital, as between the atoms. Most metals' empty p shells aren't projected on, so their neighbours' counts and shares take in part of that weight.", "The empty d shell of Ca is projected on for the shares, and not for the counts.", "The d shell of Ca is wide enough to take in part of the neighbours' states, so its weight at the Fermi level can be too high."], "values": {"filled_shells": {"Pd 4d": {"electrons_per_atom": 9.3, "centre_eV": -3.51, "lower_mark_eV": -4.8, "upper_mark_eV": -2.1}, "Ga 4s": {"electrons_per_atom": 1.2, "centre_eV": -6.37, "lower_mark_eV": -9.7, "upper_mark_eV": -1.8}, "Ga 4p": {"electrons_per_atom": 2.3, "centre_eV": -3.16, "lower_mark_eV": -7.8, "upper_mark_eV": -0.5}}, "states_at_the_fermi_level_per_eV_per_atom": 0.37, "mean_states_per_eV_per_atom_in_ranges_from_the_fermi_level": {"−1.5 to 0 eV": 0.42, "−0.3 to 0 eV": 0.4, "0 to 0.3 eV": 0.36, "0 to 1.5 eV": 0.33}, "shares_at_the_fermi_level_percent": {"Ga 4p": 56, "Ca 3d": 17, "Pd 4d": 11, "Ga 4s": 9, "the rest": 7}, "states_at_the_fermi_level_per_eV_per_atom_of_its_element": {"Ca 3d": 0.32, "Pd 4d": 0.21, "Ga 4s": 0.058, "Ga 4p": 0.35}}, "structure": {"cell": {"a": 4.206, "c": 10.881}, "sites": [["Ca", "2a", 0, 0, 0], ["Pd", "2a", 0, 0, 0.3785], ["Ga", "2a", 0, 0, 0.6054], ["Ga", "4b", 0, 0.5, 0.2514]], "relaxed_in": "r²SCAN", "starting_structure": "a calculated one from the Alexandria database"}, "ground_state": {"method": "r²SCAN", "program": "our DFT code", "energy_above_hull_meV_per_atom": 37, "magnetic_order": "none"}, "notes_on_the_results": {"notes": ["Within 1.5 eV of the Fermi level the density of states, per eV and atom and averaged over about 0.1 eV, is highest (0.50) at −0.65 eV. Within 1.5 eV of the Fermi level it is lowest (0.30) at +1.15 eV.", "The remaining notes are on the crystal's structure and ground state.", "The crystal lies 37 meV per atom above another structure of this formula, one built by analogy with a form of SrPdGa₃, in space group Cmcm."]}, "run_times": {"this_property": ["Our DFT code, r²SCAN single point with density of states, 2 runs (5 atoms, 9×9×9 k-mesh, 17×17×17 k-mesh for the density of states): 1.7 min each on 4 vCPUs (Intel Xeon).", "Of these, the runs added for the analysis of the shells (methods run: r²SCAN) used 6.9 vCPU-minutes.", "Of these, the runs added for the analysis of the Fermi level (methods run: r²SCAN) used 6.7 vCPU-minutes.", "A calculation may also rest on runs that weren't added for it."]}}